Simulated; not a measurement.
{"formula": "Ba4La4Cu4O9(BO3)3", "space_group": "Pmm2", "property": "orbital make-up of the electronic states", "method": {"name": "r²SCAN+U (U = 3 eV on Cu), with Löwdin's projections of the states", "program": "our DFT code", "known_error": "In our tests on eleven compounds of Cr to Ni, VASP's U, which acts on other orbitals than our DFT code's, gave the d states 1 to 9 points more of the valence edge, in one made the lowest empty state another band's, and moved the d states' centre up by up to 0.4 eV and the anion's p down by up to 0.6 in the five where those were compared, while another choice of orbitals often changes a share by 10 to 60% of itself."}, "notes": ["Our DFT code projects the states on free atoms' orbitals, made orthogonal by Löwdin's method, and our own script averages over energy, so counts and shares are approximate.", "A shell's centre is the mean energy of the middle 80% of its filled states, over all its element's atoms, and its marks are the means around their 10% and 90% points. Its count includes its share of the bonds, so a formally empty shell has one too.", "What a shell has below the lowest energy that is counted, as in the 2s bands of N, O and F, is left out, so its count can be short.", "Energies are from the Fermi level, and states are counted down to −12 eV, or −17 for Ba 5p. A shell may have gaps between its marks, so its centre is a mean and needn't be a level. Weight in a distant band can pull a mark far out, and the centre too.", "The U lowers the filled states of the shell that it acts on and raises the empty ones, so these figures depend on its size.", "Densities of states are of both spins, and are converged to about 5%, except beside narrow peaks and in dips. Those at the Fermi level are averaged over about 0.1 eV, so beside a steep edge they take in its tail.", "The rest of the states lies in shells that aren't named, such as most elements' outer s, or in no orbital, as between the atoms. Most metals' empty p shells aren't projected on, so their neighbours' counts and shares take in part of that weight.", "The empty d shell of Ba is projected on for the shares, and not for the counts.", "The d shells of Ba and La are wide enough to take in part of the neighbours' states, so their weight in the filled states and at the Fermi level can be too high.", "The f shell of La is empty in the free atom, so its count is mixed in from other states, and its weight in the filled states and at the Fermi level depends much on the projection.", "These states are calculated without spin–orbit coupling, which would split Ba 5p.", "The remaining notes are on the crystal's structure and ground state.", "r²SCAN+U can choose the wrong magnetic order, or give one to a crystal that really has none."], "caution": "The crystal's structure or ground state is in some doubt; see the notes after the results.", "values": {"filled_shells": {"Ba 5p": {"electrons_per_atom": 5.9, "centre_eV": -12.88, "lower_mark_eV": -13.2, "upper_mark_eV": -12.1}, "La 5d": {"electrons_per_atom": 1.2, "centre_eV": -4.61, "lower_mark_eV": -6.9, "upper_mark_eV": -2.7}, "La 4f": {"electrons_per_atom": 0.2, "centre_eV": -3.55, "lower_mark_eV": -6.0, "upper_mark_eV": -2.1}, "Cu 3d": {"electrons_per_atom": 9.4, "centre_eV": -3.95, "lower_mark_eV": -5.8, "upper_mark_eV": -2.1}, "B 2p": {"electrons_per_atom": 1.0, "centre_eV": -6.22, "lower_mark_eV": -6.8, "upper_mark_eV": -5.1}, "O 2p": {"electrons_per_atom": 5.0, "centre_eV": -4.1, "lower_mark_eV": -6.8, "upper_mark_eV": -2.1}}, "states_at_the_fermi_level_per_eV_per_atom": 0.062, "mean_states_per_eV_per_atom_in_ranges_from_the_fermi_level": {"−1.5 to 0 eV": 0.09, "−0.3 to 0 eV": 0.063, "0 to 0.3 eV": 0.061, "0 to 1.5 eV": 0.061}, "shares_at_the_fermi_level_percent": {"Cu 3d": 65, "O 2p": 25, "La 5d": 1, "La 4f": 1, "the rest": 8}, "states_at_the_fermi_level_per_eV_per_atom_of_its_element": {"Ba 5d": 0.001, "La 5d": 0.005, "La 4f": 0.004, "Cu 3d": 0.34, "B 2p": 0.0, "O 2p": 0.029}}, "structure": {"cell": {"a": 7.759, "b": 8.071, "c": 7.591}, "sites": [["Ba", "4i", 0.2585, 0.2548, 0], ["La", "4i", 0.2474, 0.2347, 0.4814], ["Cu", "1a", 0, 0, 0.2457], ["Cu", "1b", 0, 0.5, 0.2863], ["Cu", "1c", 0.5, 0, 0.2574], ["Cu", "1d", 0.5, 0.5, 0.257], ["B", "1a", 0, 0, 0.7671], ["B", "1b", 0, 0.5, 0.7665], ["B", "1c", 0.5, 0, 0.7611], ["O", "1a", 0, 0, 0.9482], ["O", "1b", 0, 0.5, 0.9487], ["O", "1c", 0.5, 0, 0.943], ["O", "1d", 0.5, 0.5, 0.9747], ["O", "2e", 0.155, 0, 0.6772], ["O", "2e", 0.2509, 0, 0.283], ["O", "2f", 0.2484, 0.5, 0.3383], ["O", "2g", 0, 0.2497, 0.2789], ["O", "2g", 0, 0.3495, 0.6791], ["O", "2h", 0.5, 0.152, 0.6739], ["O", "2h", 0.5, 0.2504, 0.2833]], "relaxed_in": "r²SCAN+U (U = 3 eV on Cu)", "starting_structure": "a calculated one from the Alexandria database"}, "ground_state": {"method": "r²SCAN+U", "program": "our DFT code", "energy_above_hull_meV_per_atom": 79, "magnetic_order": "ferrimagnetic", "kind_of_order_is_decided_in_this_method": false}, "notes_on_the_results": {"notes": ["Within 1.5 eV of the Fermi level the density of states, per eV and atom and averaged over about 0.1 eV, is highest (0.24) at −1.20 eV. Unaveraged, it is under 0.002, as in a gap or a very light band, from about +1.20 to +1.50 eV.", "The remaining notes are on the crystal's structure and ground state.", "The magnetic order is undecided, since the lowest states are too close to rank with confidence.", "Against the structure on which the magnetic orders were first compared, the lowest one's relaxation shifts atoms by up to 0.07 Å.", "The electrons with a U may settle in several states, and this is the lowest that a search found in this cell.", "The crystal comes out as a metal with its U, which suits insulators: a U favours moments, and an order of charges or orbitals that would open a gap can be missed."]}, "run_times": {"this_property": ["Our DFT code, r²SCAN+U single point with density of states, 2 runs (33 atoms, 5×5×5 k-mesh, 648-point k-mesh for the density of states, spin-polarised): 12 min each on 16 vCPUs (AMD EPYC).", "Of these, the runs added for the analysis of the shells (methods run: r²SCAN+U) used 3.3 vCPU-hours.", "Of these, the runs added for the analysis of the Fermi level (methods run: r²SCAN+U) used 3.2 vCPU-hours.", "A calculation may also rest on runs that weren't added for it."]}}